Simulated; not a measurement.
{"series": "decomposition of an adsorbed fragment, as the reaction changes (crystal: Si; face: (001)-2×1; cover of the other sites: none; site: neighbouring atoms of two dimers in one row; other atom's group: H)", "what_changes": "the reaction", "about": "These values are gathered from the members' own records, and the series may have further members that aren't given here. A pair of members is compared in the methods that have both. The methods disagree on it if two put it in opposite orders, each by more than any stated margin, and it's otherwise too close to tell if one is within that margin. Signs are counted likewise. A percentage is null where the mean size is within the margin. Agreement between methods doesn't show that they're right.", "quantities": [{"quantity": "the barrier from the lowest earlier minimum on the surface to the saddle, in eV", "methods_and_checks": ["Plane-wave PAW DFT on slabs in VASP 6.6.1, with no zero-point terms. A learned potential proposed the structures, r²SCAN+rVV10 converged them, and any other method is a single point on those. This sort of step missed our check against measurements. Against a barrier that we estimated from the measured lifetime of SiH₃ on Si(001) and an assumed prefactor, with zero-point terms added and the lowest of our mechanisms, r²SCAN+rVV10 was 0.34 eV too low (36% of its size). On the same structures the error was 0.34 eV (37%) in HSE06-D3(BJ), 0.53 eV (56%) in rev-vdW-DF2, 0.40 eV (43%) in RPBE. These checks, and any counts of repeated searches, are from calculations in our DFT code, another code. On our DFT code's structures for 81 cases, VASP's barriers and energies differed from that code's by a mean 0.016 eV in r²SCAN+rVV10 (1.4% of their mean size), by 0.009 eV or less in HSE06-D3(BJ) and RPBE (under 1%), and by 0.031 eV in rev-vdW-DF2 (3%). In the 38 quickest of 64 cases that were repeated whole, r²SCAN+rVV10's values differed by a median 0.013 eV (1%). But three of those searches ended with another path or site, and had values up to fourfold, or 1.5 eV, apart. RPBE has no dispersion term, so can put a state that dispersion binds, as it does a large adsorbed molecule, far too high. The methods' agreement is therefore also counted without it."], "agreement": {"margin": 0.03, "all methods but RPBE": {"on_each_pair's_order": {"agree": 1, "disagree": 0, "too_close_to_tell": 2}}, "all methods": {"on_each_pair's_order": {"agree": 1, "disagree": 1, "too_close_to_tell": 1}}, "HSE06-D3(BJ) against r²SCAN+rVV10": {"on_each_pair's_order": {"agree": 2, "disagree": 0, "too_close_to_tell": 1}, "mean_difference": 0.15, "mean_absolute_difference_as_percent_of_the_mean_size": 8.3}, "rev-vdW-DF2 against r²SCAN+rVV10": {"on_each_pair's_order": {"agree": 2, "disagree": 0, "too_close_to_tell": 1}, "mean_difference": -0.183, "mean_absolute_difference_as_percent_of_the_mean_size": 10.2}, "RPBE against r²SCAN+rVV10": {"on_each_pair's_order": {"agree": 2, "disagree": 1}, "mean_difference": -0.0367, "mean_absolute_difference_as_percent_of_the_mean_size": 6.1}}}, {"quantity": "the largest rise on the whole way from the reactants to the products, any desorption included, in eV", "methods_and_checks": ["Plane-wave PAW DFT on slabs in VASP 6.6.1, with no zero-point terms. A learned potential proposed the structures, r²SCAN+rVV10 converged them, and any other method is a single point on those. This sort of step missed our check against measurements. Against a barrier that we estimated from the measured lifetime of SiH₃ on Si(001) and an assumed prefactor, with zero-point terms added and the lowest of our mechanisms, r²SCAN+rVV10 was 0.34 eV too low (36% of its size). On the same structures the error was 0.34 eV (37%) in HSE06-D3(BJ), 0.53 eV (56%) in rev-vdW-DF2, 0.40 eV (43%) in RPBE. These checks, and any counts of repeated searches, are from calculations in our DFT code, another code. On our DFT code's structures for 81 cases, VASP's barriers and energies differed from that code's by a mean 0.016 eV in r²SCAN+rVV10 (1.4% of their mean size), by 0.009 eV or less in HSE06-D3(BJ) and RPBE (under 1%), and by 0.031 eV in rev-vdW-DF2 (3%). In the 38 quickest of 64 cases that were repeated whole, r²SCAN+rVV10's values differed by a median 0.013 eV (1%). But three of those searches ended with another path or site, and had values up to fourfold, or 1.5 eV, apart. RPBE has no dispersion term, so can put a state that dispersion binds, as it does a large adsorbed molecule, far too high. The methods' agreement is therefore also counted without it."], "agreement": {"margin": 0.03, "all methods but RPBE": {"on_each_pair's_order": {"agree": 1, "disagree": 0, "too_close_to_tell": 2}}, "all methods": {"on_each_pair's_order": {"agree": 1, "disagree": 1, "too_close_to_tell": 1}}, "HSE06-D3(BJ) against r²SCAN+rVV10": {"on_each_pair's_order": {"agree": 2, "disagree": 0, "too_close_to_tell": 1}, "mean_difference": 0.15, "mean_absolute_difference_as_percent_of_the_mean_size": 8.3}, "rev-vdW-DF2 against r²SCAN+rVV10": {"on_each_pair's_order": {"agree": 2, "disagree": 0, "too_close_to_tell": 1}, "mean_difference": -0.183, "mean_absolute_difference_as_percent_of_the_mean_size": 10.2}, "RPBE against r²SCAN+rVV10": {"on_each_pair's_order": {"agree": 2, "disagree": 1}, "mean_difference": -0.0367, "mean_absolute_difference_as_percent_of_the_mean_size": 6.1}}}, {"quantity": "the reaction energy, in eV"}]}